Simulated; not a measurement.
{"formula": "SrCoTeO5", "space_group": "C2/c", "property": "effective masses", "method": {"name": "r²SCAN+U without spin–orbit coupling or phonons, as the bare bands' conductivity masses, averaged over each edge's carriers at 300 K", "program": "The DFT code and BoltzTraP2 26.3.1"}, "notes": ["A carrier's mass is the harmonic mean over directions.", "The distance to the next band is the least at one k-point, among the states within 0.1 eV of the edge.", "The moments are held in their order, which a real crystal may have lost at 300 K. Another order, even of nearly the same energy, can halve or double a heavy mass.", "These masses can depend strongly on the U, and with the same U two codes differed by a quarter in one of our tests. Real carriers in such a crystal may hop as small polarons, which are left out.", "The remaining notes are on the crystal's structure and ground state.", "In our tests on oxides, the gap in r²SCAN with a U missed measured ones by 0.5 eV on average, and was about as often too wide as too narrow.", "r²SCAN+U can choose the wrong magnetic order, or give one to a crystal that really has none."], "caution": "Some of these results are doubtful; see the notes after them.", "structure": {"cell": {"a": 6.758, "b": 9.449, "c": 7.413, "beta": 112.81}, "sites": [["Sr", "4e", 0, 0.3336, 0.25], ["Co", "4e", 0, 0.6893, 0.25], ["Te", "4a", 0, 0, 0], ["O", "4e", 0, 0.0661, 0.25], ["O", "8f", 0.0944, 0.1889, 0.5863], ["O", "8f", 0.2056, 0.4471, 0.9244]], "relaxed_in": "r²SCAN+U (U = 2.3 eV on Co)", "starting_structure": "a calculated one from the Alexandria database"}, "values": {"electron_mass_mₑ": 0.5, "electron_masses_by_direction_mₑ": {"at 9° from [10−1]": 0.47, "along b": 0.5, "at 3° from [101]": 0.52}, "electron_density_of_states_mass_mₑ": 0.48, "effective_density_of_conduction_states_at_300_K_per_cm3": 8.4e+18, "distance_to_the_next_conduction_band_of_its_spin_eV": 1.16, "hole_mass_mₑ": 18, "hole_masses_by_direction_mₑ": {"normal to the bc plane": 9.9, "along b": 22, "along c": 47}, "hole_density_of_states_mass_mₑ": 14, "effective_density_of_valence_states_at_300_K_per_cm3": 1.3e+21, "distance_to_the_next_valence_band_of_its_spin_eV": 0.0}, "ground_state": {"method": "r²SCAN+U", "program": "dft", "energy_above_hull_meV_per_atom": 2, "magnetic_order": "antiferromagnetic"}, "notes_on_the_results": {"notes": ["The magnetic cell is twice as large as the crystal's primitive cell. That folds the bands, so the next band can be the same one, brought from another wavevector."], "on_the_method": {"known_error": "We have no test on magnets or on bands as narrow as its holes', whose masses depend strongly on the functional and the U, and whose real carriers often hop as small polarons."}}, "run_times": {"this_property": ["r²SCAN+U single point with band energies, 5 runs (32 atoms, 90 k-points, spin-polarised): from 40 s (bands at 50 k-points) to 2.0 min (bands at 320 k-points) on 16 vCPUs (AMD EPYC), summing to 7.6 min.", "BoltzTraP2, band interpolation and Boltzmann transport (32 atoms, 10 bands, 409 irreducible k-points): 7 s on 4 vCPUs (AMD EPYC).", "Together these used 2.0 vCPU-hours."]}}